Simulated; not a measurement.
{"formula": "Sr3MnBr8", "space_group": "C222", "property": "Bader charges", "method": {"name": "r²SCAN+U+rVV10 (U = 1.7 eV on Mn), with Bader's analysis of the density", "program": "our DFT code", "known_error": "In our tests on over 100 crystals, our DFT code's and VASP's mean charges of an element differed by 0.01 e in the median, and by about 0.3 e at most, in perchlorates, where our DFT code's match a calculation with all the electrons."}, "notes": ["A Bader charge is not an oxidation state: in a salt it's usually smaller, and in an alloy it also counts how the atoms share the space.", "Our own script averages the atoms' charges, and gives any maximum of the density on a bond between two like atoms of a non-metal or metalloid to those atoms.", "The remaining notes are on the crystal's structure and ground state.", "In our tests on five chlorides and bromides, the gap in r²SCAN with a U was up to 1.5 eV too narrow.", "r²SCAN+U+rVV10 can choose the wrong magnetic order, or give one to a crystal that really has none."], "caution": "The crystal's structure or ground state is in some doubt; see the notes after the results.", "structure": {"cell": {"a": 8.427, "b": 12.406, "c": 8.512}, "sites": [["Sr", "2a", 0, 0, 0], ["Sr", "4k", 0.25, 0.25, 0.7441], ["Mn", "2d", 0, 0, 0.5], ["Br", "4g", 0, 0.2442, 0], ["Br", "4h", 0, 0.217, 0.5], ["Br", "8l", 0.2324, 0.005, 0.7265]], "relaxed_in": "r²SCAN+U+rVV10 (U = 1.7 eV on Mn)", "starting_structure": "a calculated one from the Alexandria database"}, "values": {"mean_charges_e": {"Sr": 1.59, "Mn": 1.36, "Br": -0.77}, "mean_basin_volumes_Å3": {"Sr": 19.5, "Mn": 12.6, "Br": 43.6}}, "ground_state": {"method": "r²SCAN+U+rVV10", "program": "our DFT code", "energy_above_hull_meV_per_atom": 84, "magnetic_order": "ferromagnetic", "kind_of_order_is_decided_in_this_method": false}, "notes_on_the_results": {"notes": ["The basins leave out 6% of the cell, where the density is under 0.001 electrons per bohr³.", "The remaining notes are on the crystal's structure and ground state.", "The magnetic order is undecided, since the lowest states are too close to rank with confidence. The spins lie 7.5 Å or more apart and hardly couple, so they would be paramagnetic at all but the lowest temperatures.", "The gap depends on the order: in r²SCAN+U+rVV10 and on the same k-points, another state, with opposed spins and no net moment, has a gap that is 0.18 eV wider."]}, "run_times": {"this_property": ["Our DFT code, r²SCAN+U+rVV10 single point with Bader charges (12 atoms, 128 k-points, spin-polarised): 57 s on 16 vCPUs (Intel Xeon)."]}}